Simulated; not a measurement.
{"formula": "C17H15BrO", "space_group": "P-1", "property": "relaxed structure and formation energy", "method": {"name": "r²SCAN+rVV10", "program": "dft", "known_error": "On molecular and organic crystals with hydrogen in our tests, none with a Hubbard U, it put 14 formation energies 0.1 eV per atom below their measured enthalpies, and made volumes 5% too small, on average. Its competing phases and elements may have used any of our builds. Put on one zero, their energies agreed within 0.13 meV per atom in nine of ten, but about one magnetic run in fifty ended in another state."}, "notes": ["The hull is built from a list of measured and predicted phases of these elements, in the same method. Most of those were relaxed by a learned potential and then loosely by DFT, which in a few left the potential's cell as it was.", "The formation energy leaves out zero-point energy, which matters with so much hydrogen.", "The cohesive energy is relative to free atoms, and not to free molecules.", "An organic compound can lie far above the hull and still keep, since its bonds change only over high barriers.", "The groups are judged by their atoms' distances, and leave out bonds to metals.", "A label such as C1 counts that element's sites, in the structure's order.", "The formation energy is relative to graphite, H₂ molecules, O₂ molecules and solid Br₂.", "Our list of phases has no other structure of this formula, so none was compared.", "In a crystal of molecules, the gap in r²SCAN+rVV10 was typically 35 to 45% narrower than by G₀W₀ in our tests."], "structure": {"cell": {"a": 5.832, "b": 7.495, "c": 15.595, "alpha": 100.08, "beta": 98.55, "gamma": 96.67}, "sites": [["C", "2i", 0.0032, 0.3186, 0.3761], ["C", "2i", 0.0332, 0.7193, 0.5359], ["C", "2i", 0.0466, 0.3925, 0.2115], ["C", "2i", 0.1511, 0.2338, 0.6075], ["C", "2i", 0.1674, 0.2424, 0.5229], ["C", "2i", 0.1728, 0.6769, 0.7742], ["C", "2i", 0.1906, 0.9699, 0.1265], ["C", "2i", 0.1926, 0.7116, 0.691], ["C", "2i", 0.2218, 0.3877, 0.3594], ["C", "2i", 0.2438, 0.4269, 0.2769], ["C", "2i", 0.2919, 0.2128, 0.7612], ["C", "2i", 0.3203, 0.9347, 0.283], ["C", "2i", 0.3249, 0.1863, 0.6727], ["C", "2i", 0.3557, 0.9107, 0.1952], ["C", "2i", 0.4097, 0.2006, 0.9214], ["C", "2i", 0.4486, 0.1677, 0.8274], ["C", "2i", 0.4751, 0.8867, 0.3484], ["H", "2i", -0.0107, 0.266, 0.6294], ["H", "2i", 0.0411, 0.0171, 0.1532], ["H", "2i", 0.1261, 0.8591, 0.0692], ["H", "2i", 0.1388, 0.2711, 0.7782], ["H", "2i", 0.1685, 0.9948, 0.3], ["H", "2i", 0.2779, 0.0823, 0.1012], ["H", "2i", 0.2627, 0.2758, 0.9288], ["H", "2i", 0.3239, 0.7029, 0.8267], ["H", "2i", 0.3267, 0.2207, 0.4969], ["H", "2i", 0.3605, 0.7654, 0.6771], ["H", "2i", 0.3758, 0.4148, 0.4108], ["H", "2i", 0.4112, 0.4844, 0.264], ["H", "2i", 0.3725, 0.0715, 0.944], ["H", "2i", 0.4351, 0.7209, 0.0338], ["H", "2i", 0.4416, 0.9064, 0.4157], ["O", "2i", 0.2298, 0.7198, 0.5157], ["Br", "2i", 0.0791, 0.4387, 0.0975]], "relaxed_in": "r²SCAN+rVV10", "before_relaxation": {"source": "a measured one from the Crystallography Open Database", "space_group": "P-1", "cell": {"a": 5.979, "b": 7.844, "c": 15.744, "alpha": 99.05, "beta": 99.6, "gamma": 95.66}, "sites": [["C", "2i", 0.001, 0.3129, 0.3759], ["C", "2i", 0.0355, 0.724, 0.5367], ["C", "2i", 0.0449, 0.3857, 0.2129], ["C", "2i", 0.1528, 0.2356, 0.6074], ["C", "2i", 0.1631, 0.2384, 0.524], ["C", "2i", 0.1651, 0.6858, 0.7745], ["C", "2i", 0.1853, 0.9587, 0.1235], ["C", "2i", 0.1869, 0.7204, 0.6928], ["C", "2i", 0.2107, 0.3834, 0.361], ["C", "2i", 0.2328, 0.422, 0.2798], ["C", "2i", 0.3024, 0.2208, 0.7615], ["C", "2i", 0.3251, 0.9303, 0.2795], ["C", "2i", 0.3289, 0.1904, 0.6743], ["C", "2i", 0.3536, 0.9019, 0.1929], ["C", "2i", 0.4249, 0.218, 0.9221], ["C", "2i", 0.4589, 0.1781, 0.8284], ["C", "2i", 0.4794, 0.8843, 0.3456], ["H", "2i", 0.0194, 0.2656, 0.6256], ["H", "2i", 0.0688, 0.0106, 0.1499], ["H", "2i", 0.1162, 0.8594, 0.0799], ["H", "2i", 0.1759, 0.2714, 0.7755], ["H", "2i", 0.1992, 0.9816, 0.2936], ["H", "2i", 0.2638, 0.0421, 0.0966], ["H", "2i", 0.2885, 0.2726, 0.9242], ["H", "2i", 0.29, 0.7102, 0.8204], ["H", "2i", 0.2966, 0.2164, 0.5036], ["H", "2i", 0.3283, 0.7665, 0.6833], ["H", "2i", 0.3374, 0.4048, 0.4061], ["H", "2i", 0.3724, 0.4717, 0.2706], ["H", "2i", 0.4103, 0.1119, 0.945], ["H", "2i", 0.4459, 0.705, 0.0433], ["H", "2i", 0.4552, 0.9033, 0.403], ["O", "2i", 0.225, 0.7239, 0.5178], ["Br", "2i", 0.0773, 0.4324, 0.1006]]}}, "values": {"formation_energy_eV_per_atom": -0.065, "energy_above_hull_meV_per_atom": 170, "cohesive_energy_eV_per_atom": 5.08, "band_gap_eV": 2.18, "gap_is_direct": false, "least_direct_gap_eV": 2.21, "density_g_per_cm3": 1.59, "volume_Å3_per_atom": 9.66, "magnetic_order": "none", "covalent_groups_of_non_metals_per_formula_unit": {"C17H15BrO": 1}, "dimensions_of_bonding": 0, "is_polar": false, "nearest_neighbours_Å": {"C–H": 1.08, "C–O": 1.23, "C–C": 1.35, "C–Br": 1.9}, "neighbours": {"C1, C13, C14 and C16": "3 C at 1.39 to 1.50 Å", "C2": "1 O at 1.23 Å and 2 C at 1.46 and 1.49 Å", "C3": "2 C at 1.39 Å (122° apart) and 1 Br at 1.90 Å", "C4, C5, C6, C8, C9, C10, C11, C12 and C17": "1 H at 1.08 to 1.09 Å and 2 C at 1.35 to 1.46 Å (C–C–C 118 to 127°)", "C7 and C15": "3 H at 1.09 to 1.10 Å and 1 C at 1.49 to 1.50 Å", "H1, H2, H3, H4, H5, H6, H7, H8, H9, H10, H11, H12, H13, H14 and H15": "1 C at 1.08 to 1.10 Å", "O": "1 C at 1.23 Å", "Br": "1 C at 1.90 Å"}, "lowest_mixture_of_other_formulas": [{"formula": "CH4", "space_group": "I-43m", "share_of_atoms": 0.441, "formation_energy_eV_per_atom": -0.258, "structure_is_from": "the Materials Project"}, {"formula": "C", "share_of_atoms": 0.412}, {"formula": "(H3O)Br", "space_group": "R3m", "share_of_atoms": 0.147, "formation_energy_eV_per_atom": -0.827, "structure_is_from": "the Materials Project"}], "energy_above_that_mixture_meV_per_atom": 170}, "measured": ["Measured at 298 K: a = 5.979 Å, b = 7.844 Å, c = 15.744 Å, α = 99.05°, β = 99.60° and γ = 95.66° (Zhou, Acta Crystallographica E, 2010; COD 2226143). The relaxed volume is 7.9% smaller. In the measured cell, the relaxed fractional coordinates put every atom but H within 0.16 Å of its measured place, and every H within 0.37 Å. A measured place of H is often rough, above all where it was found with X-rays, which hardly see H and put it too near the atom that it is bonded to."], "notes_on_the_results": {"notes": ["DFT reaches this structure both by itself and after a learned potential has taken the relaxation's first steps. No distortion of lower symmetry was looked for, except any that an order of spins or orbitals brings, so the crystal may be unstable against one.", "Its volume ends 8% smaller than in the measured structure from which it began. The calculation leaves out thermal and zero-point expansion.", "The strongest bonds, judged by their lengths, form separate C₁₇H₁₅OBr groups, and the shortest contact between those is H–H at 2.38 Å. Between atoms other than H it is C–O at 3.15 Å.", "No moments survive from a start with parallel spins.", "The band gap is indirect, from the zone-boundary point k = (0, 0.5, 0) to the zone-boundary point k = (−0.5, 0.5, 0.5). The least direct gap lies at a point near k = (−0.19, 0.49, 0.27). Here k is in the reciprocal axes of the conventional cell."]}, "run_times": {"relaxation_and_ground_state": ["The learned potential PET-MAD, first guess at the structure, which DFT may not use (68 atoms): 46 s on 4 vCPUs (AMD EPYC).", "r²SCAN+rVV10 single point, 2 runs (68 atoms, 16 k-points, spin-polarised): 14 to 40 s each on 16 vCPUs.", "r²SCAN+rVV10 relaxation, 5 runs (68 atoms): from 12 s (18 k-points, 2 steps) to 59 s (16 k-points, 15 steps) on 16 vCPUs (Intel Xeon), summing to 2.6 min.", "r²SCAN+rVV10 single point with band energies, 3 runs (68 atoms, 18 k-points): from 16 s (bands at 15 k-points) to 38 s (bands at 54 k-points) on 16 vCPUs (Intel Xeon), summing to 75 s.", "Together these used 80 vCPU-minutes."]}}